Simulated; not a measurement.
{"formula": "SnO2", "space_group": "P4_2/mnm", "property": "point defect", "of": {"defect": "interstitial O"}, "method": {"name": "r²SCAN supercell at one k-point, searched from several starting structures in PBEsol, corrected for its size, and set against HSE06's band edges, with the energies of the states that are stable or nearly so from a larger supercell of 144 atoms", "program": "VASP 6.6.1, with our DFT code for the band edges and the permittivity, and pydefect 0.10.1 for the correction", "known_error": "This sort of defect wasn't checked systematically, but donors' levels deeper than 0.1 eV were 0.4 eV from measured ones on average, and anion vacancies' 0.6 eV; formation energies were 0.5 eV off for Schottky and Frenkel pairs, nearly all in halides, and a like calculation of neutral oxygen vacancies was 0.8 eV off; those tests had no larger supercell."}, "notes": ["Charges from +2 to −2 were calculated, in a supercell of 72 atoms whose images lie 9.5 Å apart. There, at one mean-value k-point, away from Γ, VASP relaxed 21 defect structures with PBEsol, and then, with r²SCAN, the best at each charge that the defect held. A relaxation stops, often at its first step in the second functional, once it is predicted to gain under 4 meV more in the first or 8 meV in the second, and that gain is counted. One that runs out of steps may have up to 50 meV left. The size correction (after Kumagai and Oba) uses a static permittivity of 9.6 to 11.9 by axis.", "O₂ is taken as no richer than at 1000 K and 1 bar, and all else is at 0 K.", "The remaining notes are on the crystal's structure and ground state.", "The gap of an oxide of Zn, Cd, In or tetravalent Sn in r²SCAN is often half the real one."], "caution": "Some of these results are doubtful; see the notes after them.", "structure": {"cell": {"a": 4.76, "c": 3.201}, "sites": [["Sn", "2a", 0, 0, 0], ["O", "4f", 0.3059, 0.3059, 0]], "relaxed_in": "r²SCAN", "starting_structure": "a measured one from the Crystallography Open Database"}, "values": {"host_band_gap_eV": 2.84, "stable_charges": [2, 1, 0], "transition_levels": [{"charges": "+2/+1", "above_valence_band_eV": 0.2, "below_conduction_band_eV": 2.64}, {"charges": "+1/0", "above_valence_band_eV": 0.77, "below_conduction_band_eV": 2.07}], "formation_energy_with_fermi_level_at_valence_band_top_eV": {"+2": 2.74, "+1": 2.94, "0": 3.71, "-1": 6.96, "-2": 10.18}, "formation_energy_with_fermi_level_in_mid_gap_eV": 3.71, "growth_for_these_energies": {"favours_the_defect": "most", "chemical_potentials_from_elements_at_0_K_eV": {"O": -1.1}, "in_equilibrium_with": ["O₂ gas at 1000 K and 1 bar"]}, "opposite_growth": {"chemical_potentials_from_elements_at_0_K_eV": {"O": -2.8}, "in_equilibrium_with": ["elemental Sn"], "adds_to_formation_energy_eV": 1.7}, "unpaired_electrons": {"+2": 0, "+1": 1, "0": 0}, "capture_of_a_carrier": {"charge_before": 1, "captures": "electron", "zero_phonon_line_eV": 2.07, "relaxation_energy_eV": 0.79, "mean_phonon_energy_meV": 62, "huang_rhys_factor": 12.8, "classical_barrier_to_nonradiative_capture_eV": 0.52, "emission_peak_if_radiative_eV": 1.28, "emission_width_at_300_K_eV": 0.57}}, "ground_state": {"method": "r²SCAN", "program": "our DFT code", "energy_above_hull_meV_per_atom": 0, "magnetic_order": "none"}, "notes_on_the_results": {"notes": ["Aligned by the mean electrostatic potential, HSE06's valence-band top lies 0.90 eV below r²SCAN's, and its conduction-band bottom 0.15 eV above r²SCAN's, whose gap is 1.80 eV with the supercell's settings. These values leave out spin–orbit coupling, which hardly changes the ground state's gap. Unless it is said below, a deep level stays put while those edges move, so its depth changes by that edge's shift.", "With r²SCAN, VASP also relaxed the states that are stable or nearly so in a larger supercell, of 144 atoms whose images lie 13.5 Å apart, and corrected them likewise. That changed their energies by +0.02 eV at +2, −0.03 eV at +1 and −0.02 eV at 0. The results include those changes, while the structures, the relaxation that follows a capture and any other state's energy are the first cell's. Counting from the valence-band top, the first cell alone gave (+2/+1) at 0.25 eV; (+1/0) at 0.76 eV.", "No negative state was found to be stable in the gap (though the crossing (0/−1) lies only 0.41 eV inside the conduction band).", "At a charge of 0, it has 1 O at 1.52 Å, and one O atom has moved 0.8 Å away from it. At a charge of +1, with one unpaired electron and 68% of the atoms' spin on three O, it has 1 O at 1.45 Å. At a charge of +2, it has 2 O at 1.51 Å.", "At a charge of −2 it or the atoms near it can rearrange, but the best such structure that was found misses being stable by 0.79 eV where it comes nearest: it has 4 Sn at 2.23 to 2.42 Å and 4 O at 2.43 Å.", "From its element at 0 K, whatever else that would form, it costs 1.10 eV less.", "At a charge of +1 the defect can capture an electron from the conduction-band bottom, which frees 2.07 eV. The atoms then move, by 2.1 amu^½ Å in mass-weighted distance, and give 0.79 eV to phonons, so the emission peaks at 1.28 eV. Of that relaxation, 0.29 eV is the correction for the cell's size, mostly for the ions' polarisation beyond it. The motion and its forces are only those within the cell. By the forces that set off that motion, the phonons' mean energy is 62 meV, and so the Huang–Rhys factor is 13. That makes the band 0.52 eV wide at half its height in the cold, and 0.57 eV at 300 K. The two states' parabolas cross 0.52 eV up, which is the classical barrier to capture without light. Any error in HSE06's gap passes into these energies. Stiff modes rule the phonons' mean energy, so the Huang–Rhys factor is a lower bound. In our tests in GaN, this method's emission peaks were 0.15 to 0.9 eV too low.", "That near the valence-band top, and at so high a charge, (+2/+1) may not lie in the gap at all, given the error of the correction for the cell's size.", "The level (+2/+1) lies inside r²SCAN's own valence band, and would leave the gap if it moved with that edge to HSE06's. The level (+1/0) lies inside r²SCAN's own valence band, and would leave the gap if it moved with that edge to HSE06's. By this method, the last hole at a charge of +2 is bound hardly more deeply, if at all, than one that traps itself in the perfect crystal, which gains 0.19 eV with its self-interaction avoided. So it may belong or pass to the host, and that charge may not be stable. Each charge's spin was chosen in PBEsol, at a k-point that splits degenerate levels, so a higher one may be the true one. Only the nearest neighbours are listed, so longer bonds may be left out. HSE06 often makes so wide a gap too narrow, by a few tenths of an eV or, in the widest, by over 2 eV, so levels may lie further from one edge or both than is given, and one just inside the true gap may be missed. The edges' error also passes into the formation energies of charged states, and of those with a shallow or localised carrier."]}, "run_times": {"this_property": ["Our DFT code, r²SCAN single point (6 atoms, 175 k-points): 2 s on 4 vCPUs (AMD EPYC).", "Our DFT code, HSE06 single point (6 atoms, 175 k-points): 9 s on 16 vCPUs (AMD EPYC).", "Our DFT code, r²SCAN single point with band energies (6 atoms, 250 k-points, bands at 4 k-points): 5 s on 4 vCPUs (AMD EPYC).", "Our DFT code, r²SCAN DFPT Γ-point phonons, permittivity and Born charges with their ground state (6 atoms, 192 k-points, further k-points of its own for the field's response): 4 s on one H100 GPU.", "pydefect, finite-size charge corrections, 21 runs: 2 to 3 s each on 4 vCPUs, summing to 43 s.", "Its runs, timed or not, include those on the perfect crystal, and any on an element, but not those behind its hull of competing phases."]}}